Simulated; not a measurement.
{"formula": "BiCu3Se4", "space_group": "I-42m", "property": "surface energy and work function", "of": {"face": "(1 1 0)", "terminations": ["half a plane of Se, with 2 Cu at 0.23 Å beneath it as cut", "half a plane of Se, with BiCuSe2 at 1.80 Å beneath it as cut"]}, "method": {"name": "r²SCAN on a slab", "program": "dft", "known_error": "In our r²SCAN tests, work functions were 0.2 eV too low on average and up to 0.7 (37 faces of 16 crystals), and five elements' mean surface energies within 21% of measurement; compounds' are untested."}, "notes": ["The surface stress is rough: in our test on one face of a metal, it went from 0.8 to 1.9 N/m with the mesh and the thickness.", "The cut leaves half of one plane on each side, and a face that ends in a whole plane can have very different values.", "The cut breaks 7.6 Cu–Se (2.39 to 2.40 Å) and 3.3 Bi–Se (2.75 Å) bonds per nm², for the two new faces together.", "The slab's two sides differ, so its energy and stress are their means, and any pair of numbers is in the order of the terminations.", "The slab is bare and stoichiometric. A learned potential (PET-OMat) chose its cut and starting positions, from which r²SCAN relaxed it, with its middle held. A reconstruction may have been missed, and no other thickness was tried.", "The values leave out spin–orbit coupling."], "caution": "Some of these results are doubtful; see the notes after them.", "structure": {"cell": {"a": 5.735, "c": 11.369}, "sites": [["Bi", "2a", 0, 0, 0], ["Cu", "2b", 0, 0, 0.5], ["Cu", "4d", 0, 0.5, 0.25], ["Se", "8i", 0.2219, 0.2219, 0.3616]], "relaxed_in": "r²SCAN", "starting_structure": "a calculated one from the Alexandria database", "slab": {"atoms": 48, "thickness_A": 12.2, "surface_cell": {"a": 6.98, "b": 13.43, "gamma": 100.5}}}, "values": {"mean_surface_energy_J_per_m2": 0.38, "work_function_eV": [5.48, 4.9], "mean_tensile_surface_stress_averaged_over_directions_N_per_m": 0.4, "outer_atoms_move_out_from_slab_middle_A": [{"Se": -0.13}, {"Se": -0.96}]}, "ground_state": {"method": "r²SCAN", "program": "dft", "energy_above_hull_meV_per_atom": 38, "magnetic_order": "none"}, "notes_on_the_results": {"notes": ["Relaxing forms new Se–Se bonds of 2.38 Å.", "It moves Cu atoms by up to 2.0 Å, so the values are of a face that has rearranged, and may no longer end as it was cut.", "The atoms of so soft a crystal can stay where the learned potential left them, with forces under the limit, so the outer atoms' moves are unsure.", "Another cut of this face gives 0.3 J/m², as the mean of its two sides.", "The remaining notes are on the crystal's structure and ground state.", "An estimate puts this formula's other structure higher. It rests on a stored DFT result in the DFT code's r²SCAN+rVV10, shifted by a fit to the scale of the DFT code's r²SCAN. Only the shift depends on a structure that a learned potential relaxed."]}, "run_times": {"this_property": ["The learned potential PET-OMat, first guess at the structure, which DFT may not use (8 atoms): 10 s on 4 vCPUs (Intel Xeon).", "The learned potential PET-OMat, screening and relaxations of candidate slabs, 3 runs (at most 112 atoms): from 68 s (1 face) to 4.3 min (12 faces) on 16 vCPUs, summing to 7.8 min.", "r²SCAN relaxation in a fixed cell, 3 runs (cell with vacuum): from 67 s (24 atoms, 49 k-points, 5 steps) to 4.0 min (48 atoms, 18 k-points, 11 steps) on 16 vCPUs, summing to 8.7 min.", "r²SCAN relaxation in a fixed cell (24 atoms, 36 k-points, cell with vacuum, 7 steps): 8.7 min on 4 vCPUs (Intel Xeon Platinum 8175M).", "r²SCAN single point, 5 runs: from 45 s (8 atoms, 1,024 k-points) to 24 min (48 atoms, 40 k-points, cell with vacuum) on 4 vCPUs, summing to 38 min.", "r²SCAN single point, 3 runs: from 83 s (24 atoms, 100 k-points, cell with vacuum) to 3.4 min (16 atoms, 640 k-points) on 16 vCPUs, summing to 6.7 min.", "Together these used 9.3 vCPU-hours.", "These runs were for 4 cuts of its faces together."]}}